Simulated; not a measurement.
{"formula": "MgB2", "space_group": "P6/mmm", "property": "sound speeds, the Debye temperature, and rough estimates of the thermal conductivity", "method": {"name": "Christoffel's equation for sound, starting from the crystal as relaxed in SCAN", "program": "VASP 6.6.1", "run_in": "SCAN", "by_quantity": ["Debye temperature, longitudinal speed of sound, transverse speed of sound: SCAN, from the elastic constants"], "in_general": "The elastic constants, from strained cells in the ground state's own method, give the speeds and the Debye temperature. Cahill's model gives the conductivity of a glass, and Slack's formula a rough one for the crystal, with no scattering calculated and the anharmonicity guessed from Poisson's ratio. In our test on 51 measured crystals, with r²SCAN's elastic constants, Slack's was typically off by a factor of 2.6, either way. The ground state's own program gives the stresses. Our own scripts fit the elastic constants to them, and apply the published formulas."}, "structure": {"cell": {"a": 3.062, "c": 3.491}, "sites": [["Mg", "1a", 0, 0, 0], ["B", "2d", "1/3", "2/3", 0.5]], "relaxed_in": "SCAN", "starting_structure": "a measured one from the Crystallography Open Database"}, "values": {"longitudinal_sound_speed_of_a_polycrystal_in_km/s": 10.99, "shear_sound_speed_of_a_polycrystal_in_km/s": 6.87, "Debye_mean_of_the_sound_speeds_in_km/s": 7.36, "highest_sound_speed_in_any_direction_in_km/s": 12.97, "lowest_sound_speed_in_any_direction_in_km/s": 5.29, "acoustic_impedance_of_a_polycrystal_in_MRayl": 29.6, "Debye_temperature_from_the_elastic_constants_in_K": 1037, "least_lattice_thermal_conductivity_at_300_K_by_Cahill's_model_in_W/(m_K)": 1.76, "lattice_thermal_conductivity_at_300_K_by_Slack's_formula_in_W/(m_K)": null}, "notes_on_the_results": {"notes": ["Sound, from the elastic constants by VASP's SCAN: in a polycrystal 10.99 km/s lengthwise and 6.87 in shear, from a bulk modulus of 156 GPa, a shear modulus of 127 GPa and a density of 2.69 g/cm³. Its acoustic impedance is 29.6 MRayl.", "The three waves' speeds in km/s are 12.97, 8.58 and 5.29 along a; 10.11, 5.29 and 5.29 along c. Over all directions they range from 5.29 to 12.97.", "Debye temperature: 1037 K, from a mean speed of 7.36 km/s, which is over the single crystal's directions and weights the slowest waves most.", "Cahill's model gives 1.76 W/(m K) at 300 K for the conductivity that its lattice would have as a glass, which is roughly the least that it could have.", "In SCAN it is a metal, whose electrons carry and scatter heat, so Slack's estimate is left out."]}, "run_times": {"this_calculation": ["The learned potential PET-OMat, finite-difference Hessian to precondition DFT's relaxation, 4 runs (3 atoms): 1 to 11 s each on 4 vCPUs (Intel Xeon), summing to 24 s.", "VASP, SCAN relaxation in a fixed cell for the elastic constants, 4 runs (3 atoms, 12,096 k-points): from 29 s (1 step) to 8.2 min (4 steps) on 16 vCPUs, summing to 14 min.", "Together these used 3.8 vCPU-hours."]}}